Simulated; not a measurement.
{"formula": "Pd2VTe6", "space_group": "Pnnm", "property": "magnetic ground state among collinear orders", "method": {"name": "r²SCAN+rVV10", "program": "dft", "known_error": "On metals of V to Ni other than oxides and halides in our tests, it told rightly whether a magnet has a net moment or is an antiferromagnet in 82 of 96, made strong magnets' net moments 14% too large on average, and gave moments to 13 of 22 that have no magnetic order. Its competing phases and elements may have used any of our builds. Put on one zero, their energies agreed within 0.13 meV per atom in nine of ten, but about one magnetic run in fifty ended in another state."}, "notes": ["The moments are spins alone, and a site's is that within a sphere whose radius is about 0.4 of its atom's shortest bond.", "A label such as Te1 counts that element's sites, in the structure's order.", "The values with spin–orbit coupling rest on a further run, with no atom moved and the spins started along c. All the others leave it out.", "Plain r²SCAN's moments in the antiferromagnetic metals that we tested were about right where the measured ones are large, but 1 to 2 μB too high where those are about 2 μB or less. Plain r²SCAN also gives moments, small or large, to many metals that have no magnetic order."], "caution": "Some of these results are doubtful; see the notes after them.", "structure": {"cell": {"a": 5.376, "b": 7.03, "c": 11.908}, "sites": [["Pd", "4e", 0, 0, 0.1717], ["V", "2c", 0, 0.5, 0], ["Te", "4g", 0.2683, 0.1724, 0], ["Te", "8h", 0.2219, 0.1858, 0.3461]], "relaxed_in": "r²SCAN+rVV10", "starting_structure": "a calculated one from the Alexandria database"}, "values": {"magnetic_order": "antiferromagnetic", "kind_of_order_is_decided_in_this_method": true, "net_moment_μB_per_formula_unit": 0.0, "site_moments_μB": {"V": [1.96, -1.96, 1.9, -1.9], "Te1": [0.05, -0.05], "Te2": [0.06, -0.06]}, "with_spin_orbit": {"sizes_of_spin_moments_μB": {"V": 1.95}}, "without_it_on_the_same_k_points": {"sizes_of_spin_moments_μB": {"V": 1.94}}, "list_of_orders": [{"order": "the ground state's order (spins opposed in all of the V–V pairs at 5.38 Å, all at 7.04 Å and half at 7.42 Å)", "energy_meV_per_magnetic_atom": -36}, {"order": "spins opposed in none of the V–V pairs at 5.38 Å, none at 7.04 Å and all at 7.42 Å", "energy_meV_per_magnetic_atom": -13.8}, {"order": "spins opposed in all of the V–V pairs at 5.38 Å, none at 7.04 Å and half at 7.42 Å", "energy_meV_per_magnetic_atom": -10.2}, {"order": "spins opposed in none of the V–V pairs at 5.38 Å, none at 7.04 Å and half at 7.42 Å", "energy_meV_per_magnetic_atom": -7.1}, {"order": "parallel spins", "energy_meV_per_magnetic_atom": 0}]}, "ground_state": {"method": "r²SCAN+rVV10", "program": "dft", "energy_above_hull_meV_per_atom": 80}, "notes_on_the_results": {"notes": ["By their coarse meshes of k-points, the list's energies can be several meV off.", "Spins are opposed in all of the V–V pairs at 5.38 Å and in all at 7.03 Å. The spins form alternating (110) layers, 4.3 Å apart.", "This is the lowest state found from seven collinear starts. The list's distances and energies, per V, are from rougher runs with fewer k-points, on the structure relaxed from parallel spins. With the two compared states relaxed and with the full k-points, this state lies 39 meV per V below parallel spins. The list leaves out further states, from −6.9 up."]}}